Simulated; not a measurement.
{"material": "amorphous Mg₀.₈Al₀.₂O₁.₁ on 4H-SiC", "family": "amorphous insulators on GaN and silicon carbide", "design": {"channel": "4H-SiC", "host": "Mg", "guest": "Al", "share": 0.2, "nitrogen": 0}, "what": "one cell of amorphous Mg₀.₈Al₀.₂O₁.₁", "formula": "Al12Mg48O66", "method": "Quenched from the melt with the learned potential PET-MAD, which also gave the vibrations, and relaxed with its cell in r²SCAN (our DFT code). The gap with vibrations is from one snapshot, so its difference from the gap at rest is noisy. A gap is at Γ. It passes over one filled level for every 20 anions, and up to as many empty ones that are spread over fewer than ten atoms. The optical permittivity is from r²SCAN in VASP.", "check_against_measurements": {"summary": "Barriers for holes were compared with 18 photoemission values from three groups, mostly of simple oxides on GaN. A change of insulator within one group's values was 0.63 eV off, against 1.03 eV for predicting no change, but among the metal oxides alone it was hardly better than predicting no change. Barriers for electrons failed the same check (1.6 eV off, no better than no change), and oxynitrides, the interface's own dipole and the other properties are unchecked.", "properties": {"barrier for holes": {"bar": "missed, with an error in a change of 0.63 eV, where 0.5 was allowed and predicting no change gives 1.03", "least_change_taken_as_resolved": "0.65 eV"}}, "failed": {"barrier for electrons": "an error in a change of 1.63 eV, against a bar of 0.50 and 1.60 for predicting no change"}}, "known_limit": "Against 12 measured cases on GaN and SiC, ten of this method's conduction edges were within about 0.8 eV, as often high as low. MgO's was about 3 eV too low, and that of an oxide of Al and Ti 1.5 eV too high. So a change in the barrier for electrons between insulators was no better than predicting none.", "caveats": ["By our own rule, a cell is partly crystallised if its cations' strongest Bragg peak is over half a perfect crystal's. Glassy ones have 0.15 to 0.4 of it, and some lie between.", "The hybrid's gaps of these glasses can miss those of real films by about 2 eV either way. Silica's is 9.9 eV against a measured 8.9 (Afanas'ev and Stesmans, 2000), and MgO's barriers on GaN are 2.3 eV for holes and 0.1 for electrons, against a measured 1.2 and 2.8 (Supardan and colleagues, 2019)."], "quench_ps": 14.4, "partly_crystallised": false, "density_g_cm3": 2.982, "optical_permittivity_zz": 2.832, "gap_ev": {"r2scan": 3.765, "hse06": 4.742, "dielectric_dependent_pbe0": 6.468, "dielectric_dependent_pbe0_with_vibrations": 6.256}, "cations": {"Al": {"anions_around": 4.25, "median_bond_angstrom": 1.768}, "Mg": {"anions_around": 4.812, "median_bond_angstrom": 2.036}}, "largest_force_left_ev_angstrom": 0.05, "structure_from_learned_potential": {"lattice_angstrom": [[11.245, 0.0, 0.0], [0.0, 11.245, 0.0], [0.0, 0.0, 11.245]], "sites_fractional": [["Mg", 0.6273, 0.462, 0.9007], ["Mg", 0.8141, 0.7042, 0.5519], ["Mg", 0.2096, 0.6953, 0.8801], ["O", 0.7778, 0.8335, 0.6817], ["O", 0.3488, 0.4092, 0.4123], ["O", 0.3365, 0.0865, 0.6377], ["Al", 0.8521, 0.085, 0.2926], ["O", 0.9825, 0.7358, 0.6203], ["O", 0.6565, 0.0302, 0.9847], ["O", 0.1696, 0.3214, 0.979], ["Mg", 0.2362, 0.1862, 0.0623], ["Mg", 0.4005, 0.2929, 0.2889], ["O", 0.9403, 0.1871, 0.3695], ["O", 0.2818, 0.3182, 0.756], ["Mg", 0.7151, 0.9504, 0.5064], ["Mg", 0.5389, 0.0915, 0.7086], ["Mg", 0.0899, 0.4146, 0.1038], ["O", 0.1491, 0.5318, 0.4882], ["Mg", 0.7532, 0.6894, 0.8044], ["O", 0.8996, 0.5946, 0.847], ["Mg", 0.0031, 0.5742, 0.703], ["Mg", 0.8845, 0.4158, 0.8857], ["O", 0.5464, 0.7884, 0.7731], ["Mg", 0.0148, 0.0968, 0.5036], ["O", 0.3479, 0.6816, 0.9887], ["O", 0.4738, 0.7849, 0.2742], ["O", 0.6697, 0.3748, 0.5252], ["O", 0.4507, 0.4323, 0.9084], ["Mg", 0.7822, 0.9506, 0.0811], ["O", 0.4755, 0.8735, 0.0388], ["O", 0.7427, 0.7881, 0.4192], ["Mg", 0.1256, 0.6477, 0.3524], ["O", 0.6911, 0.833, 0.1733], ["Mg", 0.6557, 0.454, 0.3173], ["O", 0.2412, 0.8541, 0.786], ["Mg", 0.5006, 0.7327, 0.93], ["O", 0.9069, 0.2118, 0.914], ["O", 0.4573, 0.1774, 0.4169], ["O", 0.073, 0.791, 0.9464], ["O", 0.1933, 0.0862, 0.8954], ["O", 0.518, 0.2609, 0.7261], ["Al", 0.7569, 0.4679, 0.6247], ["Mg", 0.1461, 0.0071, 0.7402], ["O", 0.1772, 0.7803, 0.4428], ["Mg", 0.1058, 0.2092, 0.297], ["Mg", 0.6818, 0.9209, 0.8149], ["Mg", 0.0682, 0.9767, 0.188], ["Mg", 0.733, 0.6982, 0.0633], ["O", 0.6724, 0.3266, 0.0001], ["Al", 0.4991, 0.029, 0.9941], ["Al", 0.9429, 0.1395, 0.0484], ["Mg", 0.9947, 0.6356, 0.9903], ["O", 0.8249, 0.4059, 0.3084], ["O", 0.8959, 0.6879, 0.121], ["Mg", 0.2274, 0.2203, 0.6217], ["Mg", 0.0816, 0.2304, 0.8534], ["O", 0.9502, 0.6212, 0.3271], ["O", 0.8481, 0.2427, 0.6057], ["Al", 0.1941, 0.4033, 0.4149], ["O", 0.5374, 0.5575, 0.3925], ["O", 0.1042, 0.4, 0.2852], ["Mg", 0.5044, 0.3182, 0.063], ["Al", 0.9285, 0.8811, 0.6479], ["O", 0.8177, 0.1504, 0.1467], ["O", 0.642, 0.6282, 0.9363], ["O", 0.7094, 0.1021, 0.7599], ["Al", 0.5454, 0.8846, 0.1799], ["Al", 0.8657, 0.55, 0.2036], ["O", 0.1316, 0.2826, 0.4937], ["Mg", 0.331, 0.5122, 0.0259], ["Mg", 0.7946, 0.2625, 0.4414], ["O", 0.2329, 0.9238, 0.1348], ["O", 0.5034, 0.0321, 0.1992], ["O", 0.7089, 0.5865, 0.211], ["Mg", 0.7672, 0.323, 0.1492], ["Mg", 0.3288, 0.0314, 0.252], ["O", 0.5467, 0.9866, 0.5707], ["Mg", 0.3276, 0.7679, 0.1422], ["O", 0.0672, 0.1635, 0.6857], ["Mg", 0.9639, 0.4682, 0.4048], ["Al", 0.181, 0.9322, 0.4468], ["O", 0.9111, 0.4457, 0.0829], ["Mg", 0.1734, 0.4436, 0.8464], ["Mg", 0.5004, 0.4225, 0.5064], ["Mg", 0.3955, 0.5359, 0.2894], ["O", 0.9508, 0.9856, 0.0255], ["Mg", 0.5267, 0.6635, 0.6479], ["O", 0.1173, 0.034, 0.3535], ["Al", 0.4261, 0.3811, 0.7623], ["Al", 0.947, 0.8766, 0.9149], ["O", 0.3959, 0.4239, 0.1585], ["Mg", 0.6223, 0.6991, 0.3241], ["O", 0.2754, 0.1932, 0.2333], ["Mg", 0.7238, 0.1787, 0.9234], ["O", 0.9712, 0.955, 0.7815], ["O", 0.5933, 0.3054, 0.239], ["O", 0.7387, 0.4054, 0.7704], ["O", 0.18, 0.6001, 0.7357], ["Mg", 0.3551, 0.7687, 0.4082], ["Mg", 0.8553, 0.7817, 0.2789], ["O", 0.4593, 0.0125, 0.8373], ["Mg", 0.4051, 0.8792, 0.7184], ["O", 0.1504, 0.5496, 0.9914], ["O", 0.8803, 0.0001, 0.5589], ["O", 0.4169, 0.1684, 0.006], ["O", 0.696, 0.6097, 0.6393], ["Mg", 0.9969, 0.3249, 0.6246], ["O", 0.025, 0.3937, 0.7787], ["O", 0.9047, 0.4852, 0.5714], ["O", 0.2772, 0.6556, 0.2679], ["Al", 0.4215, 0.0559, 0.505], ["O", 0.7242, 0.0943, 0.3828], ["O", 0.3716, 0.7291, 0.5835], ["Mg", 0.5844, 0.1434, 0.3026], ["Mg", 0.2051, 0.9215, 0.9586], ["Mg", 0.1624, 0.7717, 0.6286], ["O", 0.903, 0.9451, 0.2501], ["O", 0.0679, 0.1553, 0.1335], ["Mg", 0.2872, 0.568, 0.6015], ["Mg", 0.6889, 0.2629, 0.6785], ["Mg", 0.8837, 0.1074, 0.7123], ["Mg", 0.3483, 0.1544, 0.8383], ["O", 0.7967, 0.8296, 0.9294], ["O", 0.1111, 0.947, 0.584], ["O", 0.4416, 0.4962, 0.6548], ["O", 0.3365, 0.9544, 0.4175]]}, "structure_after_r2scan": {"lattice_angstrom": [[11.157, 0.086, 0.02], [0.086, 11.509, -0.124], [0.02, -0.124, 11.046]], "sites_fractional": [["Mg", 0.6268, 0.4638, 0.9064], ["Mg", 0.814, 0.7108, 0.5517], ["Mg", 0.2149, 0.6959, 0.8785], ["O", 0.782, 0.8385, 0.6794], ["O", 0.3496, 0.4083, 0.4175], ["O", 0.3301, 0.0846, 0.6428], ["Al", 0.8495, 0.0855, 0.2929], ["O", 0.9861, 0.7354, 0.6172], ["O", 0.6597, 0.0288, 0.9866], ["O", 0.1672, 0.3193, 0.9807], ["Mg", 0.2343, 0.1864, 0.062], ["Mg", 0.3997, 0.2915, 0.2908], ["O", 0.9363, 0.19, 0.3667], ["O", 0.2833, 0.3192, 0.754], ["Mg", 0.7171, 0.9497, 0.5089], ["Mg", 0.5452, 0.0962, 0.7069], ["Mg", 0.0891, 0.4178, 0.1028], ["O", 0.1505, 0.5357, 0.4874], ["Mg", 0.7526, 0.6943, 0.8017], ["O", 0.9025, 0.6006, 0.8434], ["Mg", 0.0071, 0.577, 0.6965], ["Mg", 0.8854, 0.4315, 0.8848], ["O", 0.5486, 0.7862, 0.769], ["Mg", 0.007, 0.1034, 0.5051], ["O", 0.3513, 0.68, 0.9892], ["O", 0.4698, 0.7853, 0.2699], ["O", 0.6717, 0.3779, 0.5267], ["O", 0.4508, 0.4306, 0.9117], ["Mg", 0.7829, 0.9465, 0.0826], ["O", 0.4765, 0.8753, 0.0322], ["O", 0.7386, 0.7885, 0.4185], ["Mg", 0.1214, 0.6455, 0.3511], ["O", 0.6898, 0.832, 0.1727], ["Mg", 0.6527, 0.4562, 0.3136], ["O", 0.2477, 0.8541, 0.7866], ["Mg", 0.5015, 0.7333, 0.9272], ["O", 0.9081, 0.1961, 0.9092], ["O", 0.4473, 0.1674, 0.4171], ["O", 0.0764, 0.7893, 0.9458], ["O", 0.1966, 0.0862, 0.897], ["O", 0.5202, 0.2626, 0.7203], ["Al", 0.7574, 0.4723, 0.6256], ["Mg", 0.1531, 0.0095, 0.7375], ["O", 0.1698, 0.7848, 0.4287], ["Mg", 0.1038, 0.2114, 0.2979], ["Mg", 0.682, 0.9236, 0.8152], ["Mg", 0.0678, 0.9776, 0.1905], ["Mg", 0.7335, 0.6993, 0.0611], ["O", 0.6719, 0.3256, 0.0018], ["Al", 0.5008, 0.0297, 0.9981], ["Al", 0.945, 0.1302, 0.0455], ["Mg", 0.9992, 0.64, 0.9892], ["O", 0.8224, 0.4085, 0.3045], ["O", 0.8956, 0.6862, 0.1223], ["Mg", 0.2285, 0.2218, 0.6183], ["Mg", 0.0799, 0.2312, 0.8538], ["O", 0.9455, 0.6172, 0.3293], ["O", 0.8509, 0.2373, 0.6055], ["Al", 0.1929, 0.4056, 0.4156], ["O", 0.5358, 0.5604, 0.3971], ["O", 0.1023, 0.4003, 0.2844], ["Mg", 0.5011, 0.3179, 0.0603], ["Al", 0.9379, 0.8836, 0.6431], ["O", 0.8177, 0.1491, 0.1446], ["O", 0.6427, 0.6285, 0.9334], ["O", 0.7114, 0.1058, 0.7611], ["Al", 0.5424, 0.8832, 0.1774], ["Al", 0.8621, 0.5511, 0.2016], ["O", 0.1301, 0.29, 0.494], ["Mg", 0.3325, 0.5172, 0.0322], ["Mg", 0.79, 0.2637, 0.4415], ["O", 0.2331, 0.9226, 0.1385], ["O", 0.5017, 0.0296, 0.1966], ["O", 0.704, 0.5869, 0.2079], ["Mg", 0.7722, 0.3206, 0.1491], ["Mg", 0.326, 0.0356, 0.2577], ["O", 0.5441, 0.9836, 0.5726], ["Mg", 0.3243, 0.767, 0.1436], ["O", 0.0707, 0.1617, 0.6825], ["Mg", 0.9611, 0.466, 0.4023], ["Al", 0.1753, 0.932, 0.4459], ["O", 0.9091, 0.4481, 0.0779], ["Mg", 0.1743, 0.4414, 0.8487], ["Mg", 0.5032, 0.4254, 0.5089], ["Mg", 0.3931, 0.5324, 0.2946], ["O", 0.9535, 0.9791, 0.0281], ["Mg", 0.525, 0.6621, 0.6425], ["O", 0.1167, 0.0403, 0.3596], ["Al", 0.4272, 0.3804, 0.7625], ["Al", 0.9492, 0.8736, 0.9123], ["O", 0.3958, 0.4226, 0.1613], ["Mg", 0.6184, 0.6993, 0.3234], ["O", 0.2738, 0.1947, 0.2347], ["Mg", 0.7245, 0.1749, 0.9302], ["O", 0.9752, 0.9547, 0.783], ["O", 0.5903, 0.3027, 0.2486], ["O", 0.74, 0.4125, 0.7723], ["O", 0.1819, 0.596, 0.7381], ["Mg", 0.3483, 0.7672, 0.4035], ["Mg", 0.8531, 0.7843, 0.2784], ["O", 0.4679, 0.0155, 0.8353], ["Mg", 0.4119, 0.8849, 0.7212], ["O", 0.1525, 0.5486, 0.9951], ["O", 0.8819, 0.9998, 0.5576], ["O", 0.419, 0.1686, 0.0071], ["O", 0.6988, 0.613, 0.636], ["Mg", 0.9947, 0.3245, 0.6261], ["O", 0.0249, 0.3907, 0.7829], ["O", 0.9073, 0.4788, 0.5728], ["O", 0.2766, 0.6502, 0.2639], ["Al", 0.4169, 0.0505, 0.5077], ["O", 0.7213, 0.0947, 0.3852], ["O", 0.3638, 0.722, 0.5779], ["Mg", 0.5806, 0.1411, 0.3038], ["Mg", 0.2055, 0.923, 0.9584], ["Mg", 0.1695, 0.7704, 0.6243], ["O", 0.9005, 0.9458, 0.2531], ["O", 0.0685, 0.1485, 0.1336], ["Mg", 0.2888, 0.5644, 0.6014], ["Mg", 0.695, 0.2674, 0.6839], ["Mg", 0.8869, 0.1068, 0.7192], ["Mg", 0.35, 0.1529, 0.8364], ["O", 0.7979, 0.8286, 0.929], ["O", 0.1077, 0.9376, 0.5875], ["O", 0.4436, 0.497, 0.6599], ["O", 0.3328, 0.9499, 0.4204]]}, "run_times": ["r²SCAN and HSE06 on the channel's crystal in our DFT code (8 atoms): 8 s on 16 vCPUs (Intel Xeon).", "melt, quench and vibrations of the glass with PET-MAD, 6 runs (126 atoms): 2,616 to 4,400 s each on 4 vCPUs (AMD EPYC).", "r²SCAN relaxation of the glass in our DFT code, 6 runs (126 atoms): 61 to 354 s each on 16 vCPUs (AMD EPYC, Intel Xeon).", "levels of the glass in our DFT code, once with HSE06 and twice with dielectric-dependent PBE0, 6 runs (126 atoms): 252 to 393 s each on 16 vCPUs (AMD EPYC, Intel Xeon).", "melt and quench of the insulator on the channel with PET-MAD, 10 runs (306 atoms): 927 to 3,823 s each on 16 vCPUs (AMD EPYC, Intel Xeon).", "r²SCAN relaxation of the stack in our DFT code, 10 runs (402 atoms): 148 to 509 s each on 16 vCPUs (AMD EPYC, Intel Xeon)."]}